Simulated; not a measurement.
{"formula": "Ca2ZnGe2O7", "space_group": "P-42_1m", "property": "Seebeck coefficient against doping and temperature", "of": {"carriers": "holes"}, "method": {"name": "Boltzmann equation at a constant relaxation time, on HSE06's bands with spin–orbit coupling, as our own script fitted them to its levels and r²SCAN's", "program": "The DFT code and BoltzTraP2 26.3.1", "known_error": "In our only tests with gaps over 1 eV in r²SCAN, on three oxides and TiCoSb, whose gaps reach 2.2 eV, it fell short of all 14 measured coefficients, typically by a third."}, "notes": ["BoltzTraP2 interpolated the bands from 75 k-points that symmetry leaves distinct, and misses further points near the edges by about 2 meV.", "Each mass is that of one parabolic band with as many holes and the same conductivity or Seebeck coefficient.", "The values without an axis are for grains of all orientations side by side.", "While one sign of carrier conducts, the coefficient depends on how the relaxation time changes with energy, and not on its length. The second set of values has scattering in proportion to the density of states, which in doped crystals missed measurements by more, nearly always falling short, and sometimes had the wrong sign.", "Doping only moves the Fermi level in the static crystal's bands, which is crude at 10²¹ per cm³. Phonon drag and polarons are left out, and whether the crystal can be so doped or so heated isn't calculated.", "The remaining notes are on the crystal's structure and ground state.", "The gap in r²SCAN is typically 20 to 30% too narrow, by our tests."], "caution": "Some of these results are doubtful; see the notes after them.", "values": {"net_doping_per_cm3": [1e+18, 1e+19, 1e+20, 1e+21], "seebeck_coefficient_microvolt_per_K": {"300 K": [716, 517, 321, 134], "600 K": [780, 581, 383, 186], "900 K": [818, 619, 421, 223]}, "seebeck_coefficient_with_scattering_by_density_of_states_microvolt_per_K": {"300 K": [651, 454, 260, 93], "600 K": [741, 542, 345, 152], "900 K": [787, 589, 391, 195]}, "seebeck_coefficient_by_axis_microvolt_per_K": {"a": {"300 K": [714, 516, 319, 133], "600 K": [778, 580, 382, 184], "900 K": [814, 615, 417, 219]}, "c": {"300 K": [724, 525, 328, 138], "600 K": [787, 588, 390, 193], "900 K": [833, 635, 437, 241]}}, "conductivity_over_relaxation_time_1e18_per_ohm_m_s": {"300 K": [0.0093, 0.093, 0.92, 7.9], "600 K": [0.0058, 0.058, 0.57, 5.1], "900 K": [0.0039, 0.039, 0.39, 3.5]}, "conductivity_over_relaxation_time_by_axis_1e18_per_ohm_m_s": {"a": {"300 K": [0.011, 0.11, 1.1, 9.5], "600 K": [0.007, 0.07, 0.69, 6.1], "900 K": [0.0047, 0.047, 0.46, 4.2]}, "c": {"300 K": [0.0051, 0.051, 0.5, 4.5], "600 K": [0.0033, 0.033, 0.33, 3.0], "900 K": [0.0024, 0.024, 0.23, 2.2]}}, "fermi_level_below_the_valence_band_top_eV": {"300 K": [-0.15, -0.09, -0.03, 0.04], "600 K": [-0.37, -0.25, -0.13, 0.0], "900 K": [-0.61, -0.43, -0.25, -0.06]}, "conductivity_mass_in_electron_masses": {"300 K": [3.0, 3.0, 3.1, 3.6], "600 K": [4.9, 4.9, 4.9, 5.5], "900 K": [7.2, 7.2, 7.3, 7.9]}, "seebeck_mass_in_electron_masses": {"300 K": [5.6, 5.6, 5.6, 5.2], "600 K": [4.6, 4.6, 4.6, 4.2], "900 K": [4.1, 4.1, 4.1, 3.9]}, "highest_power_factor_over_relaxation_time_1e10_W_per_m_K2_s": {"300 K": 15, "600 K": 18, "900 K": 18}, "doping_at_that_power_factor_per_cm3": {"300 K": 6e+20, "600 K": 9e+20, "900 K": 1e+21}, "seebeck_coefficient_at_that_power_factor_microvolt_per_K": {"300 K": 176, "600 K": 196, "900 K": 223}, "gap_of_these_bands_eV": 4.91}, "structure": {"cell": {"a": 7.959, "c": 5.155}, "sites": [["Ca", "4e", 0.1661, 0.6661, 0.4917], ["Zn", "2a", 0, 0, 0], ["Ge", "4e", 0.3549, 0.8549, 0.0568], ["O", "2c", 0, 0.5, 0.7985], ["O", "4e", 0.3604, 0.8604, 0.7234], ["O", "8f", 0.0864, 0.1732, 0.7747]], "relaxed_in": "r²SCAN", "starting_structure": "a measured one from the Crystallography Open Database"}, "ground_state": {"method": "r²SCAN", "program": "dft", "energy_above_hull_meV_per_atom": 29, "magnetic_order": "none"}, "notes_on_the_results": {"notes": ["The bands are r²SCAN's, corrected by a fit to HSE06's own levels at 37 k-points. Near the edges the fit misses a point that is left out of it by about 4 meV, on average.", "The bands have a gap of 4.91 eV, against a gap of 3.68 eV in r²SCAN with spin–orbit coupling.", "Within 0.3 eV of their top, the valence bands have maxima at Γ (one valley, shared by 2 bands), at M (one valley, 0.06 eV lower), at Z (one valley, 0.18 eV lower) and at M (one valley, 0.26 eV lower). Valleys with a barrier of under 15 meV between them count as one.", "The highest power factor is sought among the dopings of 10¹⁷ to 10²¹ per cm³ that give the coefficient the carriers' own sign, and leave the Fermi level within 0.5 eV of the gap. At 900 K it is still rising at one of those limits."]}, "run_times": {"this_property": ["r²SCAN+SOC single point with band energies, 5 runs (24 atoms, 24 k-points): from 29 s (bands at 7 k-points) to 1.9 min (bands at 67 k-points) on 16 vCPUs (Intel Xeon), summing to 4.6 min.", "Gaussian-process model of a hybrid's correction to the bands, 3 runs: 1 s each on 4 vCPUs (AMD EPYC), summing to 3 s.", "HSE06+SOC single point with band energies, 5 runs (24 atoms, 16 k-points, bands at 6 k-points, light settings): 3.2 to 6.0 min each on 32 vCPUs (Intel Xeon), summing to 22 min.", "BoltzTraP2, band interpolation and Boltzmann transport (24 atoms, 34 bands, 75 irreducible k-points): 6 s on 4 vCPUs (AMD EPYC).", "BoltzTraP2, band interpolation and search for valleys (24 atoms, 34 bands, 75 irreducible k-points): 2 s on 4 vCPUs (AMD EPYC).", "Together these used 13 vCPU-hours."]}}